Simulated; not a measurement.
{"formula": "LaMgZnGe2", "space_group": "I-4m2", "property": "relaxed structure and formation energy", "method": {"name": "r²SCAN", "program": "dft", "known_error": "On alloys and other crystals with few anions or none in our tests, it missed measured formation enthalpies by 0.05 eV per atom and volumes by 1.5% on average. Its competing phases and elements may have used one too. Put on one zero, their energies agreed within 0.13 meV per atom in nine of ten, but about one magnetic run in fifty ended in another state."}, "notes": ["A learned potential took the relaxation's first steps, and DFT finished it. No distortion of lower symmetry was looked for, except any that an order of spins or orbitals brings, so the crystal may be unstable against one.", "The hull is built from a list of measured and predicted phases of these elements, in the same method. Most of those were relaxed by a learned potential and then loosely by DFT, which in a few left the potential's cell as it was.", "The states at the Fermi level are averaged over about 0.1 eV.", "Our list of phases has no other structure of this formula, so none was compared."], "structure": {"cell": {"a": 4.266, "c": 11.551}, "sites": [["La", "2a", 0, 0, 0], ["Mg", "2c", 0, 0.5, 0.25], ["Zn", "2d", 0, 0.5, 0.75], ["Ge", "4e", 0, 0, 0.3875]], "relaxed_in": "r²SCAN", "before_relaxation": {"source": "a calculated one from the Alexandria database", "space_group": "I-4m2", "cell": {"a": 4.27, "c": 11.719}, "sites": [["La", "2a", 0, 0, 0], ["Mg", "2c", 0, 0.5, 0.25], ["Zn", "2d", 0, 0.5, 0.75], ["Ge", "4e", 0, 0, 0.3893]]}}, "values": {"formation_energy_eV_per_atom": -0.579, "energy_above_hull_meV_per_atom": 26, "cohesive_energy_eV_per_atom": 3.55, "band_gap_eV": 0.0, "states_at_fermi_level_per_eV_per_atom": 0.41, "unenhanced_sommerfeld_coefficient_mJ_per_K2_per_mol_of_atoms": 0.96, "density_g_per_cm3": 5.91, "volume_Å3_per_atom": 21.02, "magnetic_order": "none", "dimensions_of_bonding": 3, "is_polar": false, "nearest_neighbours_Å": {"Ge–Ge": 2.6, "Mg–Ge": 2.66, "Zn–Ge": 2.66, "La–Ge": 3.28}, "neighbours": {"La": "8 Ge at 3.28 Å, 4 Mg at 3.59 Å and 4 Zn at 3.59 Å", "Mg": "4 Ge at 2.66 Å, 4 Zn at 3.02 Å and 4 La at 3.59 Å", "Zn": "4 Ge at 2.66 Å, 4 Mg at 3.02 Å and 4 La at 3.59 Å", "Ge": "1 Ge at 2.60 Å, 2 Mg at 2.66 Å, 2 Zn at 2.66 Å and 4 La at 3.28 Å"}, "lowest_mixture_of_other_formulas": [{"formula": "La3Zn2Ge4", "space_group": "C2/m", "share_of_atoms": 0.315, "formation_energy_eV_per_atom": -0.809, "structure_is_from": "Alexandria"}, {"formula": "Mg2Ge", "space_group": "Fm-3m", "share_of_atoms": 0.3, "formation_energy_eV_per_atom": -0.351, "structure_is_from": "the Materials Project"}, {"formula": "La3Zn4Ge4", "space_group": "Immm", "share_of_atoms": 0.275, "formation_energy_eV_per_atom": -0.694, "structure_is_from": "OQMD"}, {"formula": "La2Zn3Ge6", "space_group": "Cmcm", "share_of_atoms": 0.11, "formation_energy_eV_per_atom": -0.484, "structure_is_from": "the Materials Project"}], "energy_above_that_mixture_meV_per_atom": 26}, "notes_on_the_results": {"notes": ["The formation energy is relative to double hcp La, hcp Mg, hcp Zn and diamond Ge.", "No lower state came from starting with parallel or opposed spins."]}, "run_times": {"relaxation_and_ground_state": ["The learned potential PET-MAD, first guess at the structure, which DFT may not use (5 atoms): 12 s on 4 vCPUs (AMD EPYC).", "r²SCAN single point, 8 runs: from 8 s (5 atoms, 288 k-points, light settings) to 19 s (10 atoms, 144 k-points, spin-polarised, light settings) on 4 vCPUs (AMD EPYC), summing to 1.8 min.", "r²SCAN single point (10 atoms, 144 k-points, spin-polarised, light settings): 11 s on 16 vCPUs (AMD EPYC).", "r²SCAN relaxation (5 atoms, 400 k-points, 5 steps): 16 s on 4 vCPUs (Intel Xeon).", "r²SCAN single point with band energies (5 atoms, 512 k-points, bands at 184 k-points): 19 s on 4 vCPUs (AMD EPYC).", "Together these used 13 vCPU-minutes."]}}